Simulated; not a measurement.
{"formula": "CsH2PO4", "space_group": "P2_1/c", "property": "effective masses", "method": {"name": "r²SCAN without spin–orbit coupling or phonons, as the bare bands' conductivity masses, averaged over each edge's carriers at 300 K", "program": "The DFT code and BoltzTraP2 26.3.1", "known_error": "We have no test on bands as narrow as its holes', whose masses depend strongly on the functional, and whose real carriers often hop as small polarons, while in our tests the electrons' masses of 12 semiconductors were 8% off HSE06's."}, "notes": ["A carrier's mass is the harmonic mean over directions.", "The distance to the next band is the least at one k-point, among the states within 0.1 eV of the edge.", "Values are capped at 50 mₑ. A heavier mass is only rough, and the interpolation's noise can make it far too light.", "Coordinates of k are in the reciprocal axes of the conventional cell.", "The remaining notes are on the crystal's structure and ground state.", "The gap in r²SCAN is typically 20 to 30% too narrow, by our tests."], "structure": {"cell": {"a": 4.917, "b": 6.309, "c": 15.835, "beta": 107.21}, "sites": [["Cs", "4e", 0.2416, 0.2482, 0.3826], ["H", "4e", 0.1772, 0.7425, 0.4271], ["H", "4e", 0.4581, 0.0178, 0.7361], ["P", "4e", 0.2902, 0.236, 0.1311], ["O", "4e", 0.0002, 0.2458, 0.054], ["O", "4e", 0.2817, 0.0525, 0.6841], ["O", "4e", 0.2916, 0.0448, 0.1891], ["O", "4e", 0.4756, 0.7433, 0.412]], "relaxed_in": "r²SCAN", "starting_structure": "a calculated one from the Materials Project"}, "values": {"electron_mass_mₑ": 0.48, "electron_masses_by_direction_mₑ": {"at 22° from the normal to the bc plane": 0.46, "along b": 0.49, "at 6° from [10−1]": 0.5}, "electron_density_of_states_mass_mₑ": 0.48, "effective_density_of_conduction_states_at_300_K_per_cm3": 8.3e+18, "conduction_bottom_at": "Γ", "distance_to_the_next_conduction_band_eV": 0.6, "hole_mass_mₑ": 8.2, "hole_masses_by_direction_mₑ": {"along b": 3.5, "along a": 15, "normal to the ab plane": "over 50"}, "hole_density_of_states_mass_mₑ": 8.2, "effective_density_of_valence_states_at_300_K_per_cm3": 5.9e+20, "valence_top_at": "zone-boundary point k = (0.5, 0, 0)", "distance_to_the_next_valence_band_eV": 0.0}, "ground_state": {"method": "r²SCAN", "program": "dft", "energy_above_hull_meV_per_atom": 0, "magnetic_order": "none"}, "notes_on_the_results": {"notes": ["Holes, whose edge lies at the zone-boundary point k = (0.5, 0, 0): 3.51 mₑ along b, 15.3 along a and 56 normal to the ab plane, with a harmonic mean of 8.16. Their density-of-states mass, with all bands and valleys, is 8.23 mₑ. At the edge's own wavevector, the next band lies 0.03 eV lower. Among the states within 0.1 eV of the edge, that vertical distance falls to zero."]}, "run_times": {"this_property": ["r²SCAN single point with band energies, 6 runs (32 atoms, 24 k-points): from 10 s (bands at 26 k-points) to 42 s (bands at 320 k-points) on 16 vCPUs (AMD EPYC), summing to 2.2 min.", "BoltzTraP2, band interpolation and Boltzmann transport (32 atoms, 8 bands, 372 irreducible k-points): 14 s on 4 vCPUs (AMD EPYC).", "Together these used 36 vCPU-minutes."]}}